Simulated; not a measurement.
{"formula": "LiSm2OsO6", "space_group": "P2_1/c", "property": "surface energy and band edges", "of": {"face": "(0 0 1)", "termination": "half a plane of Sm2O2, with 2 O at 1.48 Å, LiOs at 1.89 Å, 2 O at 2.30 Å, Sm2O2 at 3.80 Å and 2 O at 5.31 Å beneath it as cut"}, "method": {"name": "r²SCAN on a slab, with HSE06 for the band edges that are marked so", "program": "our DFT code", "known_error": "Magnets with a gap are untested, and on ten faces of other crystals ionisation energies were on average 0.8 eV too low in r²SCAN and 0.4 eV off in HSE06, and up to 1.7 and 1.1 too low."}, "notes": ["The slab was started in the crystal's magnetic order, and no other was tried at the face.", "The moments are sizes, for each element's outermost atoms, however deep those lie. Each is within a sphere whose radius is about 0.4 of its atom's shortest bond, so a change in that bond at the face changes the value by that alone.", "The cut leaves half of one plane on each side, and a face that ends in a whole plane can have very different values.", "The cut breaks 25.9 Sm–O (2.35 to 2.70 Å) and 6.5 Li–O (2.05 Å) bonds per nm², for the two new faces together.", "The slab's atoms weren't shaken in DFT, so any distortion that orders the orbitals at the face may have been missed. In our tests with a U on six faces whose ions have a choice of orbitals, shaking lowered two surface energies, by 12 and 23%.", "The band edges leave out the 4f levels of Sm, which may really lie in the gap and set the ionisation energy or the affinity.", "The slab is bare and stoichiometric. A learned potential (PET-OMat) chose its cut and starting positions, from which r²SCAN relaxed it, with its middle held. A reconstruction may have been missed.", "The remaining notes are on the crystal's structure and ground state.", "Sm is calculated as trivalent, with its 4f electrons held in the core, so their moment and levels are left out. Its PAW file is pslibrary's, regenerated with an added f projector that was set by agreement with VASP.", "Sm's empty 4f level may really lie below the conduction band, and narrow the gap.", "A non-collinear magnetic order, of which none was calculated, may be lower.", "With spin–orbit coupling a gap in r²SCAN is usually too narrow, so it needn't be nearer the real one than the gap without.", "The ground state's values with spin–orbit coupling are our DFT code's without it, plus the changes that VASP finds in r²SCAN, since our DFT code can't add it with our PAW files that hold 4f electrons in the core.", "The magnetic orders were compared without spin–orbit coupling, which is strong on Os, and can change which is lowest.", "r²SCAN can choose the wrong magnetic order, or give one to a crystal that really has none."], "caution": "Some of these results are doubtful; see the notes after them.", "values": {"surface_energy_J_per_m2": 1.8, "ionisation_energy_eV": 3.03, "electron_affinity_eV": 1.82, "ionisation_energy_hse06_eV": 3.79, "electron_affinity_hse06_eV": 1.37, "gap_at_face_eV": 1.21, "tensile_surface_stress_averaged_over_directions_N_per_m": 0.8, "outer_atoms_move_out_from_slab_middle_A": {"O": 0.05, "Sm": -0.36}, "moment_within_spheres_of_topmost_atoms_μB": {"Os": 1.28}, "their_moment_within_spheres_in_the_crystal_μB": {"Os": 1.34}}, "structure": {"cell": {"a": 5.367, "b": 5.762, "c": 9.295, "beta": 124.53}, "sites": [["Li", "2a", 0, 0, 0], ["Sm", "4e", 0.2301, 0.0739, 0.7487], ["Os", "2d", 0.5, 0, 0.5], ["O", "4e", 0.1505, 0.1835, 0.4499], ["O", "4e", 0.2669, 0.7097, 0.4442], ["O", "4e", 0.3598, 0.0347, 0.2552]], "relaxed_in": "r²SCAN", "starting_structure": "a calculated one from the Materials Project", "slab": {"atoms": 120, "thickness_A": 23.0, "surface_cell": {"a": 7.87, "b": 7.87, "gamma": 94.1}}}, "ground_state": {"method": "r²SCAN", "program": "our DFT code", "energy_above_hull_meV_per_atom": 0, "magnetic_order_without_4f_moments": "antiferromagnetic"}, "notes_on_the_results": {"notes": ["Those differ slightly, which adds to the error of any difference between the runs, and can by itself fail a check.", "The values leave out spin–orbit coupling, which takes the crystal's gap from 1.21 to 1.08 eV, and can move both band edges.", "Another cut of this face, which the learned potential puts about as low or lower, wasn't calculated to the end or failed a check.", "The remaining notes are on the crystal's structure and ground state.", "The ground state's band edges weren't searched for again with spin–orbit coupling, so its gap with that may be too wide.", "Without a U, the gap in r²SCAN of a compound with moments on an open d shell can be several times too narrow."]}, "run_times": {"this_property": ["The learned potential PET-OMat, first guess at the structure, which DFT may not use (40 atoms): 9 s on 4 vCPUs (Intel Xeon).", "The learned potential PET-OMat, screening and relaxations of candidate slabs, 4 runs: from 2.2 min (at most 96 atoms, 1 face) to 9.8 min (at most 200 atoms, 9 faces) on 16 vCPUs, summing to 21 min.", "Our DFT code, r²SCAN single point, 16 runs (spin-polarised): from 21 s (40 atoms, 24 k-points) to 9.8 min (200 atoms, 4 k-points, cell with vacuum) on 16 vCPUs (AMD EPYC), summing to 41 min.", "Our DFT code, r²SCAN single point, 2 runs (spin-polarised, cell with vacuum): 15 min (120 atoms, 49 k-points) and 36 min (200 atoms, 30 k-points) on 32 vCPUs.", "Our DFT code, r²SCAN relaxation in a fixed cell, 6 runs (spin-polarised, cell with vacuum): from 97 s (80 atoms, 9 k-points, 6 steps) to 5.3 min (200 atoms, 4 k-points, 5 steps) on 16 vCPUs (AMD EPYC), summing to 21 min.", "Our DFT code, r²SCAN single point with band energies, 4 runs (spin-polarised): from 17 s (40 atoms, 16 k-points, bands at 1 k-point) to 10 min (200 atoms, 4 k-points, bands at 14 k-points, cell with vacuum) on 16 vCPUs (AMD EPYC), summing to 23 min.", "Our DFT code, HSE06 single point with band energies (40 atoms, 16 k-points, bands at 1 k-point, spin-polarised): 6.8 min on 32 vCPUs (AMD EPYC).", "Our DFT code, HSE06 single point, 3 runs (spin-polarised, cell with vacuum): from 50 min (80 atoms, 4 k-points) to 2.1 h (120 atoms, 4 k-points) on 32 vCPUs (AMD EPYC), summing to 4.5 h.", "Our DFT code, r²SCAN single point, with its SCF unconverged (120 atoms, 9 k-points, spin-polarised, cell with vacuum): 30 min on 16 vCPUs (AMD EPYC).", "Our DFT code, r²SCAN single point (120 atoms, 9 k-points, spin-polarised, cell with vacuum): 58 min on 32 vCPUs (AMD EPYC).", "Together these used 244 vCPU-hours.", "These runs were for 6 cuts of its faces together."]}}